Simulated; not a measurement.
{"formula": "La4Mg5Ge6", "space_group": "Cmc2_1", "property": "relaxed structure and formation energy", "method": {"name": "r²SCAN", "program": "dft", "known_error": "On alloys and other crystals with few anions or none in our tests, it missed measured formation enthalpies by 0.05 eV per atom and volumes by 1.5% on average. Its competing phases and elements may have used one too. Put on one zero, their energies agreed within 0.13 meV per atom in nine of ten, but about one magnetic run in fifty ended in another state."}, "notes": ["A learned potential took the relaxation's first steps, and DFT finished it. No distortion of lower symmetry was looked for, except any that an order of spins or orbitals brings, so the crystal may be unstable against one.", "The hull is built from a list of measured and predicted phases of these elements, in the same method. Most of those were relaxed by a learned potential and then loosely by DFT, which in a few left the potential's cell as it was.", "A label such as La1 counts that element's sites, in the structure's order.", "The formation energy is relative to double hcp La, hcp Mg and diamond Ge.", "Our list of phases has no other structure of this formula, so none was compared."], "caution": "Some of these results are doubtful; see the notes after them.", "structure": {"cell": {"a": 4.513, "b": 20.185, "c": 16.257}, "sites": [["La", "4a", 0, 0.0118, 0], ["La", "4a", 0, 0.0319, 0.2623], ["La", "4a", 0, 0.1668, 0.8013], ["La", "4a", 0, 0.1764, 0.4426], ["Mg", "4a", 0, 0.1539, 0.1219], ["Mg", "4a", 0, 0.3006, 0.1199], ["Mg", "4a", 0, 0.3413, 0.7622], ["Mg", "4a", 0, 0.3512, 0.4809], ["Mg", "4a", 0, 0.4403, 0.1667], ["Ge", "4a", 0, 0.1147, 0.619], ["Ge", "4a", 0, 0.2233, 0.9802], ["Ge", "4a", 0, 0.2289, 0.2626], ["Ge", "4a", 0, 0.4289, 0.625], ["Ge", "4a", 0, 0.4339, 0.8957], ["Ge", "4a", 0, 0.4447, 0.3501]], "relaxed_in": "r²SCAN", "before_relaxation": {"source": "a measured one from the Crystallography Open Database", "space_group": "Cmc2_1", "cell": {"a": 4.503, "b": 20.085, "c": 16.207}, "sites": [["La", "4a", 0, 0.0141, 0], ["La", "4a", 0, 0.0317, 0.2626], ["La", "4a", 0, 0.1662, 0.8026], ["La", "4a", 0, 0.1753, 0.4428], ["Mg", "4a", 0, 0.1552, 0.1234], ["Mg", "4a", 0, 0.3012, 0.1201], ["Mg", "4a", 0, 0.3407, 0.7652], ["Mg", "4a", 0, 0.3501, 0.4805], ["Mg", "4a", 0, 0.4414, 0.1669], ["Ge", "4a", 0, 0.1132, 0.62], ["Ge", "4a", 0, 0.2244, 0.9802], ["Ge", "4a", 0, 0.23, 0.2639], ["Ge", "4a", 0, 0.4282, 0.6262], ["Ge", "4a", 0, 0.4341, 0.8984], ["Ge", "4a", 0, 0.4445, 0.3511]]}}, "values": {"formation_energy_eV_per_atom": -0.749, "energy_above_hull_meV_per_atom": 0, "cohesive_energy_eV_per_atom": 3.92, "band_gap_eV": 0.0, "states_at_fermi_level_per_eV_per_atom": 0.08, "unenhanced_sommerfeld_coefficient_mJ_per_K2_per_mol_of_atoms": 0.2, "density_g_per_cm3": 4.99, "volume_Å3_per_atom": 24.68, "magnetic_order": "none", "dimensions_of_bonding": 3, "is_polar": true, "nearest_neighbours_Å": {"Ge–Ge": 2.56, "Mg–Ge": 2.63, "La–Ge": 3.09}, "neighbours": {"La1": "7 Ge at 3.20 to 3.44 Å, 5 Mg (1 at 3.49, 2 at 3.58 and 2 at 3.81 Å) and 2 La at 3.91 and 3.96 Å", "La2": "8 Ge (6 at 3.20 to 3.27 and 2 at 3.77 to 3.98 Å), 5 Mg (2 at 3.31, 1 at 3.36 and 2 at 3.41 Å) and 3 La (1 at 3.96, 1 at 4.06 and 1 at 4.13 Å)", "La3": "6 Ge (1 at 3.12, 3 at 3.15 and 2 at 3.28 Å) and 7 Mg at 3.58 to 3.82 Å", "La4": "6 Ge at 3.09 to 3.26 Å, 5 Mg (1 at 3.58, 2 at 3.69 and 2 at 3.72 Å) and 1 La at 3.91 Å", "Mg1": "4 Ge (1 at 2.70, 1 at 2.74 and 2 at 2.81 Å), 5 Mg (1 at 2.96, 2 at 3.21 and 2 at 3.22 Å) and 2 La at 3.36 and 3.49 Å", "Mg2": "4 Ge (1 at 2.73, 1 at 2.76 and 2 at 2.83 Å), 2 Mg at 2.92 and 2.96 Å and 4 La (2 at 3.69 and 2 at 3.77 Å)", "Mg3 and Mg4": "4 Ge at 2.66 to 2.86 Å, 2 Mg at 3.21 to 3.22 Å and 5 La at 3.41 to 3.72 Å", "Mg5": "4 Ge (2 at 2.63, 1 at 2.72 and 1 at 2.98 Å), 1 Mg at 2.92 Å and 2 La at 3.31 Å", "Ge1": "4 Mg (2 at 2.63 and 2 at 2.83 Å) and 4 La (3 at 3.13 to 3.20 and 1 at 3.77 Å)", "Ge2 and Ge3": "4 Mg at 2.66 to 2.76 Å and 3 La at 3.09 to 3.15 Å", "Ge4": "5 Mg at 2.72 to 2.85 Å and 4 La (2 at 3.26 and 2 at 3.27 Å)", "Ge5": "1 Ge at 2.56 Å, 1 Mg at 2.86 Å and 6 La (2 at 3.20, 2 at 3.23 and 2 at 3.26 Å)", "Ge6": "1 Ge at 2.56 Å, 2 Mg at 2.84 and 2.98 Å and 6 La (2 at 3.20, 2 at 3.28 and 2 at 3.44 Å)"}, "lowest_mixture_of_other_formulas": [{"formula": "La5Mg8Ge8", "space_group": "C2/m", "share_of_atoms": 0.764, "formation_energy_eV_per_atom": -0.694, "structure_is_by_analogy": true}, {"formula": "La2MgGe3", "space_group": "Pnma", "share_of_atoms": 0.145, "formation_energy_eV_per_atom": -0.812, "structure_is_from": "Alexandria"}, {"formula": "La2MgGe2", "space_group": "P4/mbm", "share_of_atoms": 0.091, "formation_energy_eV_per_atom": -0.854, "structure_is_by_analogy": true}], "energy_above_that_mixture_meV_per_atom": -23}, "measured": ["Measured at an unlisted temperature: a = 4.503 Å, b = 20.085 Å and c = 16.207 Å (Solokha et al., Inorganic Chemistry, 2011; COD 4327756). The relaxed volume is 1.0% larger. In the measured cell, the relaxed fractional coordinates put every atom within 0.05 Å of its measured place.", "Measured: volume 24.43 Å³/atom (296 K, diffraction)."], "notes_on_the_results": {"notes": ["The states at the Fermi level are averaged over about 0.1 eV. Its bands overlap so little that this average may be what gives it most of them, so they and the Sommerfeld coefficient are only rough.", "The relaxed crystal is itself among the listed phases, and the Materials Project or the COD lists a sample in its space group.", "No moments survive from a start with parallel spins.", "It has no gap, as the valence and conduction bands overlap, by at least 0.16 eV.", "Its bands, in r²SCAN, touch or overlap only slightly, and that functional can close a real gap."]}, "run_times": {"relaxation_and_ground_state": ["The learned potential PET-MAD, first guess at the structure, which DFT may not use (30 atoms): 11 s on 4 vCPUs (AMD EPYC).", "r²SCAN single point, 4 runs (30 atoms): from 25 s (81 k-points, light settings) to 64 s (81 k-points, spin-polarised, light settings) on 16 vCPUs (AMD EPYC), summing to 3.0 min.", "r²SCAN relaxation (30 atoms, 81 k-points, 5 steps): 65 s on 16 vCPUs (AMD EPYC).", "r²SCAN single point with band energies, 3 runs (30 atoms, 80 k-points): from 60 s (bands at 34 k-points) to 1.9 min (bands at 90 k-points) on 16 vCPUs (AMD EPYC), summing to 4.2 min.", "Together these used 2.2 vCPU-hours."]}}